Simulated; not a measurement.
{"formula": "K2Mn(SO4)2·2H2O", "space_group": "P-1", "property": "relaxed structure and ground state", "method": {"name": "SCAN", "program": "VASP 6.6.1", "in_general": "The crystal is relaxed with density functional theory in VASP, a plane-wave PAW code, using SCAN, a meta-GGA functional, with spin. DFT starts from a learned potential's guess (PET-MAD or PET-OMat) where that lies near the starting structure, and from the starting structure too where the guess goes far. A few collinear magnetic orders are tried wherever a moment survives, and the relaxation keeps the starting symmetry unless such an order lowers it. All this is at 0 K, for perfectly ordered crystals, without zero-point energy, spin–orbit coupling, a Hubbard U or long-range dispersion forces. VASP gives the energies, forces and stresses, and our own optimiser moves the atoms and the cell, with the stress corrected for the finite cutoff."}, "values": {"volume_Å3_per_atom": 11.64, "density_g_per_cm3": 2.71, "formation_energy_eV_per_atom": -1.666, "band_gap_eV": 3.91, "least_direct_gap_eV": 3.91, "magnetic_order": "antiferromagnetic", "net_spin_moment_μB_per_formula_unit": 0.0, "largest_atomic_spin_moment_μB": 4.24}, "structure": {"cell": {"a": 6.504, "b": 7.263, "c": 10.639, "alpha": 72.66, "beta": 74.1, "gamma": 69.93}, "sites": [["K", "2i", 0.21, 0.2484, 0.0991], ["K", "2i", 0.2636, 0.7331, 0.4299], ["Mn", "2i", 0.2469, 0.0324, 0.7497], ["H", "2i", 0.1607, 0.4324, 0.7167], ["H", "2i", 0.2633, 0.6557, 0.8613], ["H", "2i", 0.3687, 0.6776, 0.7072], ["H", "2i", 0.3667, 0.3362, 0.7921], ["S", "2i", 0.2558, 0.7738, 0.0751], ["S", "2i", 0.2679, 0.2277, 0.4138], ["O", "2i", 0.0739, 0.3707, 0.36], ["O", "2i", 0.1109, 0.8742, 0.1851], ["O", "2i", 0.1413, 0.6574, 0.0417], ["O", "2i", 0.1905, 0.1062, 0.5472], ["O", "2i", 0.2338, 0.7279, 0.7718], ["O", "2i", 0.2933, 0.3191, 0.7287], ["O", "2i", 0.3086, 0.9329, 0.9557], ["O", "2i", 0.393, 0.087, 0.3227], ["O", "2i", 0.4173, 0.3328, 0.4255], ["O", "2i", 0.4653, 0.6426, 0.1185]], "relaxed_in": "SCAN", "starting_structure": "a measured one from the Crystallography Open Database", "before_relaxation": {"space_group": "P-1", "cell": {"a": 6.574, "b": 7.332, "c": 10.7, "alpha": 72.89, "beta": 73.91, "gamma": 69.77}, "sites": [["K", "2i", 0.2094, 0.2512, 0.0997], ["K", "2i", 0.265, 0.734, 0.4267], ["Mn", "2i", 0.2475, 0.0274, 0.7495], ["H", "2i", 0.181, 0.409, 0.7205], ["H", "2i", 0.271, 0.668, 0.841], ["H", "2i", 0.335, 0.685, 0.718], ["H", "2i", 0.337, 0.327, 0.7836], ["S", "2i", 0.254, 0.7761, 0.0755], ["S", "2i", 0.2665, 0.2269, 0.4162], ["O", "2i", 0.0743, 0.3671, 0.363], ["O", "2i", 0.1087, 0.8808, 0.1824], ["O", "2i", 0.1417, 0.6583, 0.0441], ["O", "2i", 0.1894, 0.1053, 0.5476], ["O", "2i", 0.238, 0.7229, 0.7717], ["O", "2i", 0.2877, 0.3141, 0.7306], ["O", "2i", 0.3091, 0.9291, 0.9554], ["O", "2i", 0.3931, 0.089, 0.3244], ["O", "2i", 0.412, 0.3316, 0.4296], ["O", "2i", 0.4595, 0.6484, 0.1208]]}}, "measured": ["Measured at an unlisted temperature: a = 6.574 Å, b = 7.332 Å, c = 10.700 Å, α = 72.89°, β = 73.91° and γ = 69.77° (Zeitschrift für Kristallographie 217, 242, 2002; COD 8103745). The relaxed volume is 2.5% smaller. In the measured cell, the relaxed fractional coordinates put every atom but H within 0.06 Å of its measured place, and every H within 0.28 Å. A measured place of H is often rough, above all where it was found with X-rays, which hardly see H and put it too near the atom that it is bonded to."], "notes_on_the_results": {"notes": ["Relaxed K₂Mn(SO₄)₂·2H₂O: space group P-1, 38 atoms in the primitive cell, 11.64 Å³ per atom, 2.71 g/cm³", "Neighbours: K1 has 9 O at 2.72 to 2.98 Å. K2 has 8 O at 2.74 to 3.15 Å [1 more O at 3.38 Å]. Mn has 6 O at 2.14 to 2.20 Å [MnO₆ octahedron, angles 85 to 96°]. H1 and H2 have 1 O at 0.97 to 0.98 Å, and face 1 O at 1.87 to 1.88 Å (O–H···O 141 to 161°). H3 and H4 have 1 O at 0.98 to 0.99 Å, and face 1 O at 1.69 to 1.70 Å (O–H···O 162 to 170°). S1 and S2 have 4 O at 1.46 to 1.49 Å. O1, O3 and O9 have 1 S at 1.46 to 1.47 Å and 2 K at 2.74 to 2.98 Å. O2, O7 and O8 have 1 S at 1.49 Å, 1 Mn at 2.16 to 2.20 Å (S–O–Mn 131 to 135°) and 2 K at 2.72 to 2.92 Å. O4 has 1 S at 1.49 Å, 1 Mn at 2.16 Å (S–O–Mn 138°) and 2 K at 2.75 and 3.15 Å. O5 and O6 have 2 H at 0.97 to 0.99 Å (107 to 109° apart), 1 Mn at 2.14 to 2.18 Å and 1 K at 2.81 to 2.87 Å. O10 has 1 S at 1.47 Å and 1 K at 2.80 Å. The shortest K–S distance is 3.35 Å, K–Mn 3.89 Å and K–K 3.94 Å.", "DFT ends in this structure both from the starting structure and from a learned potential's guess.", "Formation energy: −1.666 eV per atom, from bcc K (space group Im-3m), antiferromagnetic δ-Mn (space group Im-3m, not its usual form), H₂ molecules, orthorhombic S₈ (space group Fddd) and O₂ molecules.", "Magnetism: antiferromagnetic, with no net moment. Spins are opposed in all of the Mn–Mn pairs at 5.39 Å and in all at 5.49 Å. The spins form alternating (001) layers, 5.0 Å apart. The moments within atomic spheres, whose radii are about 0.4 of each atom's shortest bond and so grow with it, are Mn ±4.24 μB.", "No state is clearly lower than this one, of those found from ten collinear starts. On the structure relaxed from parallel spins, rougher runs with fewer k-points give the states these energies in meV per Mn, by the share of Mn–Mn pairs that are opposed: all at 5.39 Å, all at 5.49 Å, all at 6.50 Å and none at 7.26 Å, −9.3; all at 5.39 Å, none at 5.49 Å, none at 6.50 Å and all at 7.26 Å, −8.2; all at 5.39 Å, all at 5.49 Å, all at 6.50 Å and all at 7.26 Å, −4.8; this order (all at 5.39 Å, all at 5.49 Å, none at 6.50 Å and none at 7.26 Å), −3.5; parallel, 0. With the full k-points, and relaxed only where that promised a gain, this state lies 3.5 meV per Mn below parallel spins. Relaxing this order promised next to no gain, so its structure is the one to which the parallel start relaxed. The list leaves out further states, from −3.1 up.", "Band gap (SCAN): 3.91 eV, direct, at the zone-boundary point k = (0.5, 0.5, 0). The conduction bands are as low at the zone-boundary point k = (0.5, 0.5, 0.5), to within 0.01 eV. Here k is in the reciprocal axes of the conventional cell."]}, "run_times": {"this_calculation": ["The learned potential PET-OMat, first guess at the structure, which DFT may not use (38 atoms): 15 s on 4 vCPUs (Intel Xeon).", "VASP, SCAN single point, 19 runs (spin-polarised): from 5.4 min (38 atoms, 12 k-points, light settings) to 45 min (38 atoms, 60 k-points) on 16 vCPUs (AMD EPYC), summing to 5.9 h.", "VASP, SCAN single point, 4 runs (spin-polarised): from 22 min (38 atoms, 64 k-points) to 2.3 h (76 atoms, 36 k-points) on 32 vCPUs, summing to 4.7 h.", "The learned potential PET-OMat, finite-difference Hessian to precondition DFT's relaxation, 2 runs (38 atoms): 19 to 23 s each on 4 vCPUs (AMD EPYC).", "VASP, SCAN relaxation, 2 runs (38 atoms, 12 k-points, spin-polarised): 55 min (8 steps) and 2.2 h (20 steps) on 32 vCPUs.", "VASP, SCAN single point with band energies (38 atoms, 64 k-points, bands at 166 k-points, spin-polarised): 1.7 h on 32 vCPUs (Intel Xeon).", "Together these used 399 vCPU-hours."]}}